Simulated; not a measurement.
{"formula": "Ni2(OH)3Cl", "space_group": "R-3m", "property": "orbital make-up of the electronic states", "method": {"name": "r²SCAN+U (U = 2.4 eV on Ni), with Löwdin's projections of the states", "program": "our DFT code", "known_error": "In our tests on eleven compounds of Cr to Ni, VASP's U, which acts on other orbitals than our DFT code's, gave the d states 1 to 9 points more of the valence edge, in one made the lowest empty state another band's, and moved the d states' centre up by up to 0.4 eV and the anion's p down by up to 0.6 in the five where those were compared, while another choice of orbitals often changes a share by 10 to 60% of itself."}, "notes": ["Our DFT code projects the states on free atoms' orbitals, made orthogonal by Löwdin's method, and our own script averages over energy, so counts and shares are approximate.", "A shell's centre is the mean energy of the middle 80% of its filled states, over all its element's atoms, and its marks are the means around their 10% and 90% points. Its count includes its share of the bonds, so a formally empty shell has one too.", "What a shell has below the lowest energy that is counted, as in the 2s bands of N, O and F, is left out, so its count can be short.", "Energies are from the valence-band top, and states are counted down to −12 eV. A shell may have gaps between its marks, so its centre is a mean and needn't be a level. Weight in a distant band can pull a mark far out, and the centre too.", "The U lowers the filled states of the shell that it acts on and raises the empty ones, so these figures depend on its size.", "The shares of the highest filled and the lowest empty state are means over any states that are degenerate with them. Those within 0.3 eV can differ, since a flatter band nearby can outweigh that state.", "The rest of the states lies in shells that aren't named, such as most elements' outer s, or in no orbital, as between the atoms. Most metals' empty p shells aren't projected on, so their neighbours' counts and shares take in part of that weight.", "The remaining notes are on the crystal's structure and ground state.", "In our tests on oxides of divalent Mn or Ni, the gap in r²SCAN with a U was mostly too narrow, by up to 1.8 eV.", "r²SCAN+U can choose the wrong magnetic order, or give one to a crystal that really has none."], "caution": "The crystal's structure or ground state is in some doubt; see the notes after the results.", "values": {"filled_shells": {"Ni 3d": {"electrons_per_atom": 8.2, "centre_eV": -2.95, "lower_mark_eV": -5.6, "upper_mark_eV": -1.4}, "O 2p": {"electrons_per_atom": 5.2, "centre_eV": -4.01, "lower_mark_eV": -7.3, "upper_mark_eV": -1.2}, "H 1s": {"electrons_per_atom": 0.3, "centre_eV": -6.68, "lower_mark_eV": -8.1, "upper_mark_eV": -3.4}, "Cl 3p": {"electrons_per_atom": 5.6, "centre_eV": -3.2, "lower_mark_eV": -5.2, "upper_mark_eV": -1.8}}, "shares_within_0.3_eV_of_the_valence_band_top_percent": {"O 2p": 70, "Ni 3d": 29, "the rest": 1}, "shares_within_0.3_eV_of_the_conduction_band_bottom_percent": {"Ni 3d": 84, "Cl 3p": 7, "O 2p": 2, "H 1s": 1, "the rest": 6}, "shares_of_the_highest_filled_state_percent": {"O 2p": 71, "Ni 3d": 28, "the rest": 1}, "shares_of_the_lowest_empty_state_percent": {"Ni 3d": 86, "Cl 3p": 4, "H 1s": 2, "O 2p": 1, "the rest": 6}, "other_spins_edge_below_the_valence_band_top_eV": 1.08, "other_spins_edge_above_the_conduction_band_bottom_eV": 0.72, "top_and_bottom_have_opposite_spins": true}, "structure": {"cell": {"a": 6.728, "c": 14.433}, "sites": [["Ni", "3a", 0, 0, 0], ["Ni", "9d", 0.5, 0, 0.5], ["O", "18h", 0.1312, 0.8688, 0.0972], ["H", "18h", 0.1274, 0.8726, 0.5978], ["Cl", "6c", 0, 0, 0.2787]], "relaxed_in": "r²SCAN+U (U = 2.4 eV on Ni)", "starting_structure": "a guess, made by putting other elements into another crystal's structure, and relaxing or resizing it with learned potentials"}, "ground_state": {"method": "r²SCAN+U", "program": "our DFT code", "energy_above_hull_meV_per_atom": 0, "magnetic_order": "ferromagnetic", "kind_of_order_is_decided_in_this_method": false}, "notes_on_the_results": {"notes": ["The remaining notes are on the crystal's structure and ground state.", "The magnetic order is undecided, since the lowest states are too close to rank with confidence.", "The gap depends on the order: in r²SCAN+U and on the same k-points, another state, with opposed spins and no net moment, has a gap that is 0.19 eV wider."]}, "run_times": {"this_property": ["Our DFT code, r²SCAN+U single point with density of states (18 atoms, 5×5×5 k-mesh, 10×10×10 k-mesh for the density of states, spin-polarised): 36 s on 16 vCPUs (Intel Xeon)."]}}